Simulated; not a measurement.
{"formula": "Bi2ZnPtO6", "space_group": "P2_1/c", "property": "electric field gradients and quadrupole couplings", "method": {"name": "r²SCAN", "program": "dft", "known_error": "In our tests on 74 crystals, 83 quadrupole couplings of various elements lay typically 10% from the measured ones, and within 25% four times in five, though small ones can be far off."}, "notes": ["The gradients are for atoms at rest. Vzz is the tensor's principal value of largest size. A coupling is the size of eQVzz/h, for the isotope's tabulated quadrupole moment Q (Stone, IAEA, INDC(NDS)-0833, 2021, and for Bi arXiv:2503.19488). A site's number counts its element's sites in the structure's order. The gradients are calculated with harder PAW data than usual, which can change the gradients at elements other than Bi by about a tenth.", "Spin–orbit coupling is left out, which can move the gradients at and beside Bi and Pt. In our tests it moved some heavy elements' by next to nothing, and Bi's in Bi₂Se₃ by over half.", "The remaining notes are on the crystal's structure and ground state.", "The gap of an oxide of Zn, Cd, In or tetravalent Sn in r²SCAN is often half the real one."], "caution": "Some of these results are doubtful; see the notes after them.", "structure": {"cell": {"a": 5.551, "b": 5.816, "c": 9.491, "beta": 124.14}, "sites": [["Bi", "4e", 0.2349, 0.0669, 0.7291], ["Zn", "2a", 0, 0, 0], ["Pt", "2d", 0.5, 0, 0.5], ["O", "4e", 0.1594, 0.0431, 0.256], ["O", "4e", 0.2048, 0.6762, 0.021], ["O", "4e", 0.3509, 0.2274, 0.0657]], "relaxed_in": "r²SCAN", "starting_structure": "a calculated one from the Alexandria database"}, "values": {"sites": {"Bi": {"Vzz_1e21_V_per_m2": -19.3, "asymmetry": 0.73, "Vzz_axis": "at 42° to its shortest bond (to O)", "isotope": "209Bi", "quadrupole_coupling_size_MHz": 197, "highest_NQR_line_MHz": 31.4}, "Zn": {"Vzz_1e21_V_per_m2": 2.66, "asymmetry": 0.99, "isotope": "67Zn", "quadrupole_coupling_size_MHz": 7.83, "highest_NQR_line_MHz": 2.08}, "Pt": {"Vzz_1e21_V_per_m2": null}, "O1": {"Vzz_1e21_V_per_m2": 9.22, "asymmetry": 0.35, "isotope": "17O", "quadrupole_coupling_size_MHz": 5.71, "highest_NQR_line_MHz": 1.67}, "O2": {"Vzz_1e21_V_per_m2": 8.73, "asymmetry": 0.21, "isotope": "17O", "quadrupole_coupling_size_MHz": 5.41, "highest_NQR_line_MHz": 1.61}, "O3": {"Vzz_1e21_V_per_m2": 10.7, "asymmetry": 0.49, "isotope": "17O", "quadrupole_coupling_size_MHz": 6.62, "highest_NQR_line_MHz": 1.9}}}, "ground_state": {"method": "r²SCAN", "program": "dft", "energy_above_hull_meV_per_atom": 44, "magnetic_order": "none"}, "notes_on_the_results": {"notes": ["In 10²¹ V/m², Vzz comes out as +5.79 (asymmetry 0.28) at Pt. That isn't given as a value, since it's what is left of large parts that cancel, on which our codes have disagreed.", "By Löwdin's projections, Bi's p orbital along the axis of Vzz holds 0.60 electrons, and the two across it 0.53 each on average. These counts move charge from anions to cations, so they compare only between sites with like neighbours, and to about 0.03 electron. In our tests an imbalance of under 0.2 electron followed the gradient poorly.", "Where the asymmetry is near 1, Vzz's sign and axis say little."]}, "run_times": {"this_property": ["r²SCAN single point with electric field gradients (20 atoms, 160 k-points, 800 eV cutoff): 23 s on 16 vCPUs (AMD EPYC).", "r²SCAN single point (20 atoms, 160 k-points): 12 s on 16 vCPUs (AMD EPYC).", "Together these used 9.3 vCPU-minutes."]}}